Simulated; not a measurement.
{"formula": "AgTeO3", "space_group": "P2_1/m", "property": "large polarons", "method": {"name": "r²SCAN, by Fröhlich's model and Feynman's solution of it, from the band masses, the Born charges and the vibrations at Γ", "program": "dft", "known_error": "In our tests on six simple semiconductors and halides, the electrons' coupling lay within 20% of the value that follows from measurements in five (listed by Devreese, arXiv:cond-mat/0004497) and was half of it in CuCl (whose measured phonon we took from memory), and holes, edges of d or f bands and compounds of Pb, Bi or Po weren't tested."}, "notes": ["Spin–orbit coupling is left out. Where an edge is made of the levels of Te, other than s levels, it can change that carrier's mass severalfold, and the other values change with the mass.", "Masses are in electron masses, at the polar phonons' energy from each band edge, and α is the Fröhlich coupling. The model leaves out short-range forces, which can trap a carrier whatever its α.", "Here k is in the reciprocal vectors of the cell that is given.", "The remaining notes are on the crystal's structure and ground state.", "r²SCAN puts Cu's and Ag's filled d levels too high, so such a compound's gap is typically 0.8 to 1.5 eV too narrow, and can close."], "caution": "Some of these results are doubtful; see the notes after them.", "values": {"electron_frohlich_coupling": null, "electron_polaron_binding_meV": null, "electron_polaron_mass_m_e": null, "hole_frohlich_coupling": null, "hole_polaron_binding_meV": null, "hole_polaron_mass_m_e": null, "mean_longitudinal_polar_phonon_meV": null}, "structure": {"cell": {"a": 5.484, "b": 7.414, "c": 6.94, "beta": 101.42}, "sites": [["Ag", "2a", 0, 0, 0], ["Ag", "2e", 0.4301, 0.25, 0.1775], ["Te", "2c", 0, 0, 0.5], ["Te", "2e", 0.5171, 0.25, 0.6816], ["O", "2e", 0.6614, 0.25, 0.9448], ["O", "2e", 0.9021, 0.25, 0.4367], ["O", "4f", 0.2271, 0.0108, 0.3253], ["O", "4f", 0.2626, 0.0639, 0.7224]], "relaxed_in": "r²SCAN", "starting_structure": "a calculated one from the Materials Project"}, "ground_state": {"method": "r²SCAN", "program": "dft", "energy_above_hull_meV_per_atom": 0, "magnetic_order": "none"}, "notes_on_the_results": {"notes": ["A polar vibration is so soft that the coupling depends on small errors in the forces. The lowest polar one lies at 16 cm⁻¹, and its kinetic energy is 88% Ag. Adding (2.5 meV)² to the square of each vibration's energy changes the coupling by more than our limit of 8%.", "ε∞ is 5.05 and ε₀ is 24.8, and 1/ε∞ − 1/ε₀, as a mean over directions, is 0.153. The longitudinal polar modes that screen most lie between 8 and 89 meV. One mean stands for them only roughly. Of all this, only ε∞ counts as a value.", "Electrons, at Γ: the conductivity mass is 2.1, and α uses ⟨√m⟩² = 2.3. Summed over the polar modes, α is 5.01, and with a mean phonon of 38 meV the length √(ħ/2mω) is 6.6 Å. The polaron is bound by 203 meV, and its mass is 12. With the band's anisotropy, the coupling is taken to add to the polaron's mass as α = 5.66 would in a round band. By direction and band, the masses run from about 1.2 to 4.5 or more, so one mass stands for them only roughly. The polaron's mass is unsure, since at so strong a coupling it rises steeply with any error in α, and the carrier may trap itself. None of these numbers for the electrons counts as a value, since they rest on that soft vibration.", "Holes, at the zone-boundary point k = (0.5, 0, 0): the conductivity mass is 2.8, and α uses ⟨√m⟩² = 3.7. Summed over the polar modes, α is 6.30, and with a mean phonon of 38 meV the length √(ħ/2mω) is 5.2 Å. The polaron is bound by 268 meV, and its mass is 180. With the band's anisotropy, the coupling is taken to add to the polaron's mass as α = 9.07 would in a round band. By direction and band, the masses run from about 1.1 to 10 or more, so one mass stands for them only roughly. The polaron's binding and mass are unsure, since so strongly coupled a carrier may well trap itself and hop, which a large polaron's model doesn't describe. None of these numbers for the holes counts as a value, since they rest on that soft vibration.", "The lowest vibration at Γ, at 16 cm⁻¹, is too near zero to tell whether the crystal would distort."]}, "run_times": {"this_property": ["r²SCAN DFPT Γ-point phonons, permittivity and Born charges with their ground state (20 atoms, 60 k-points, further k-points of its own for the field's response): 1.9 min on 16 vCPUs (AMD EPYC).", "r²SCAN DFPT Γ-point phonons with their ground state (20 atoms, 224 k-points): 2.6 min on 16 vCPUs (AMD EPYC).", "r²SCAN single point with band energies, 2 runs (20 atoms, 36 k-points, bands at 105 k-points): 15 to 16 s each on 16 vCPUs (AMD EPYC).", "Together these used 80 vCPU-minutes."]}}